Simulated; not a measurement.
{"formula": "LaIr2GaSi", "space_group": "P4/nmm", "property": "electric field gradients and quadrupole couplings", "method": {"name": "r²SCAN", "program": "dft", "known_error": "These runs use's own PAW data, which differ from the ground state's."}, "notes": ["The gradients are for atoms at rest. Vzz is the tensor's principal value of largest size. A coupling is the size of eQVzz/h, for the isotope's tabulated quadrupole moment Q (Stone, IAEA, INDC(NDS)-0833, 2021). A site's number counts its element's sites in the structure's order.", "Spin–orbit coupling is left out, which can move the gradients at and beside Ir. In our tests it moved some heavy elements' by next to nothing, and Bi's in Bi₂Se₃ by over half."], "caution": "Some of these results are doubtful; see the notes after them.", "structure": {"origin_choice": 2, "cell": {"a": 4.181, "c": 10.367}, "sites": [["La", "2c", 0.25, 0.25, 0.2513], ["Ir", "2a", 0.75, 0.25, 0], ["Ir", "2c", 0.25, 0.25, 0.6452], ["Ga", "2b", 0.75, 0.25, 0.5], ["Si", "2c", 0.25, 0.25, 0.879]], "relaxed_in": "r²SCAN", "starting_structure": "a calculated one from the Open Quantum Materials Database"}, "values": {"sites": {"La": {"Vzz_1e21_V_per_m2": 7.15, "asymmetry": 0.0, "isotope": "139La", "quadrupole_coupling_size_MHz": 35.6, "highest_NQR_line_MHz": 7.63}, "Ir1": {"Vzz_1e21_V_per_m2": 8.08, "asymmetry": 0.0, "Vzz_axis": "along c", "isotope": "191Ir", "quadrupole_coupling_size_MHz": 160, "highest_NQR_line_MHz": 79.8}, "Ir2": {"Vzz_1e21_V_per_m2": -17.8, "asymmetry": 0.0, "Vzz_axis": "along c (towards a neighbouring Si)", "isotope": "191Ir", "quadrupole_coupling_size_MHz": 352, "highest_NQR_line_MHz": 176}, "Ga": {"Vzz_1e21_V_per_m2": -3.55, "asymmetry": 0.0, "isotope": "69Ga", "quadrupole_coupling_size_MHz": 14.7, "highest_NQR_line_MHz": 7.34}, "Si": {"Vzz_1e21_V_per_m2": -1.96, "asymmetry": 0.0}}}, "ground_state": {"method": "r²SCAN", "program": "dft", "energy_above_hull_meV_per_atom": 0, "magnetic_order": "none"}, "notes_on_the_results": {"notes": ["By Löwdin's projections in the DFT code, Ir1's d orbitals hold 8.07 electrons, and dxy + dx²−y² − (dxz + dyz)/2 − dz² is −0.21, with z along the axis of Vzz; Ir2's d orbitals hold 8.14 electrons, and dxy + dx²−y² − (dxz + dyz)/2 − dz² is +0.06, with z along the axis of Vzz. These counts move charge from anions to cations, so they compare only between sites with like neighbours, and to about 0.03 electron. A positive imbalance makes Vzz more positive, but uneven p orbitals, which aren't counted, often outweigh it.", "The gradient at Ir1 and Ir2 is less sure than the known error says.", "At La, Ga and Si, a coarser mesh of k-points may change the gradient by up to a quarter, or by 0.04 × 10²¹ V/m² where it is small."]}, "run_times": {"this_property": ["r²SCAN single point with electric field gradients (10 atoms, 2,250 k-points): 38 s on 4 vCPUs (AMD EPYC).", "r²SCAN single point with electric field gradients on a coarser k-mesh as a check (10 atoms, 1,014 k-points): 75 s on 4 vCPUs (Intel Xeon).", "r²SCAN single point (10 atoms, 486 k-points): 28 s on 4 vCPUs (AMD EPYC).", "Together these used 9.4 vCPU-minutes."]}}